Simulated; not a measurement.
{"formula": "La4OsRhCl2", "space_group": "P2/m", "property": "Bader charges", "method": {"name": "r²SCAN+rVV10, with Bader's analysis of the density", "program": "our DFT code", "known_error": "In our tests on over 100 crystals, our DFT code's and VASP's mean charges of an element differed by 0.01 e in the median, and by about 0.3 e at most, in perchlorates, where our DFT code's match a calculation with all the electrons."}, "notes": ["A Bader charge is not an oxidation state: in a salt it's usually smaller, and in an alloy it also counts how the atoms share the space.", "Our own script averages the atoms' charges, and gives any maximum of the density on a bond between two like atoms of a non-metal or metalloid to those atoms.", "Electrons between the atoms, as in an electride, count as an atom's unless the density has a maximum there.", "The values leave out spin–orbit coupling."], "structure": {"cell": {"a": 7.117, "b": 4.123, "c": 7.899, "beta": 107.45}, "sites": [["La", "2m", 0.2588, 0, 0.7941], ["La", "2n", 0.2317, 0.5, 0.209], ["Os", "1a", 0, 0, 0], ["Rh", "1e", 0.5, 0.5, 0], ["Cl", "1f", 0, 0.5, 0.5], ["Cl", "1g", 0.5, 0, 0.5]], "relaxed_in": "r²SCAN+rVV10", "starting_structure": "a calculated one from the Alexandria database"}, "values": {"mean_charges_e": {"La": 1.38, "Os": -1.99, "Rh": -1.77, "Cl": -0.88}, "mean_basin_volumes_Å3": {"La": 24.3, "Os": 32.1, "Rh": 30.6, "Cl": 30.7}}, "ground_state": {"method": "r²SCAN+rVV10", "program": "our DFT code", "energy_above_hull_meV_per_atom": 0, "magnetic_order": "none"}, "run_times": {"this_property": ["Our DFT code, r²SCAN+rVV10 single point with Bader charges (8 atoms, 384 k-points): 16 s on 16 vCPUs (Intel Xeon)."]}}